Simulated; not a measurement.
{"formula": "RuCuP", "space_group": "Pmn2_1", "property": "Bader charges", "method": {"name": "r²SCAN, with Bader's analysis of the density", "program": "our DFT code", "known_error": "In our tests on over 100 crystals, our DFT code's and VASP's mean charges of an element differed by 0.01 e in the median, and by about 0.3 e at most, in perchlorates, where our DFT code's match a calculation with all the electrons."}, "notes": ["A Bader charge is not an oxidation state: in a salt it's usually smaller, and in an alloy it also counts how the atoms share the space.", "Our own script averages the atoms' charges, and gives any maximum of the density on a bond between two like atoms of a non-metal or metalloid to those atoms.", "Electrons between the atoms, as in an electride, count as an atom's unless the density has a maximum there."], "values": {"mean_charges_e": {"Ru": 0.02, "Cu": 0.3, "P": -0.32}, "mean_basin_volumes_Å3": {"Ru": 15.0, "Cu": 12.8, "P": 14.1}}, "structure": {"cell": {"a": 3.689, "b": 5.347, "c": 4.248}, "sites": [["Ru", "2a", 0, 0.0402, 0], ["Cu", "2a", 0, 0.5932, 0.266], ["P", "2a", 0, 0.2203, 0.4908]], "relaxed_in": "r²SCAN", "starting_structure": "a calculated one from the Alexandria database"}, "ground_state": {"method": "r²SCAN", "program": "our DFT code", "energy_above_hull_meV_per_atom": 44, "magnetic_order": "none"}, "run_times": {"this_property": ["Our DFT code, r²SCAN single point with Bader charges (6 atoms, 1,080 k-points): 42 s on 4 vCPUs (Intel Xeon)."]}}